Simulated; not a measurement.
{"formula": "Nb5S8", "space_group": "P312", "property": "electric field gradients and quadrupole couplings", "method": {"name": "r²SCAN+rVV10", "program": "our DFT code", "known_error": "In our tests on 74 crystals, none a known magnet or with a U, 83 quadrupole couplings lay typically 10% from the measured ones, but small ones can be far off, and in four salts with nearly degenerate d orbitals Fe's Mössbauer splittings were mostly 1.6 to 3 times too large."}, "notes": ["The gradients are for atoms at rest. Vzz is the tensor's principal value of largest size. A coupling is the size of eQVzz/h, for the isotope's tabulated quadrupole moment Q (Stone, IAEA, INDC(NDS)-0833, 2021). A site's number counts its element's sites in the structure's order.", "The gradients are those of the magnetic state, whose order, uneven filling of the orbitals or slight distortion can give a site a gradient or an asymmetry that the structure's symmetry forbids. Where it makes a site's atoms differ, the largest is given. An NQR line leaves out the hyperfine field of that order, which would split it.", "The remaining notes are on the crystal's structure and ground state.", "r²SCAN+rVV10 can give a metal moments that are too large, or that the real one lacks, and can choose the wrong order."], "caution": "Some of these results are doubtful; see the notes after them.", "structure": {"cell": {"a": 5.78, "c": 24.923}, "sites": [["Nb", "1a", 0, 0, 0], ["Nb", "2g", 0, 0, 0.1278], ["Nb", "2g", 0, 0, 0.3805], ["Nb", "2h", "1/3", "2/3", 0.1261], ["Nb", "2h", "1/3", "2/3", 0.2544], ["Nb", "2h", "1/3", "2/3", 0.3815], ["Nb", "2i", "2/3", "1/3", 0.1269], ["Nb", "2i", "2/3", "1/3", 0.3805], ["S", "6l", 0.0001, 0.3333, 0.6829], ["S", "6l", 0.3334, 0.0014, 0.5574], ["S", "6l", 0.3349, 0.0011, 0.0639], ["S", "6l", 0.3349, 0.0021, 0.1901]], "relaxed_in": "r²SCAN+rVV10", "starting_structure": "a calculated one from the Materials Project"}, "values": {"sites": {"Nb1": {"Vzz_1e21_V_per_m2": 0.21, "asymmetry": 0.0, "Vzz_axis": "along c", "isotope": "93Nb", "quadrupole_coupling_size_MHz": 1.6, "highest_NQR_line_MHz": 0.266}, "Nb2": {"Vzz_1e21_V_per_m2": -3.92, "asymmetry": 0.0, "Vzz_axis": "along c", "isotope": "93Nb", "quadrupole_coupling_size_MHz": 30.3, "highest_NQR_line_MHz": 5.06}, "Nb3": {"Vzz_1e21_V_per_m2": -4.19, "asymmetry": 0.0, "Vzz_axis": "along c", "isotope": "93Nb", "quadrupole_coupling_size_MHz": 32.4, "highest_NQR_line_MHz": 5.41}, "Nb4": {"Vzz_1e21_V_per_m2": -3.92, "asymmetry": 0.0, "Vzz_axis": "along c", "isotope": "93Nb", "quadrupole_coupling_size_MHz": 30.3, "highest_NQR_line_MHz": 5.05}, "Nb5": {"Vzz_1e21_V_per_m2": -0.9, "asymmetry": 0.0, "Vzz_axis": "along c", "isotope": "93Nb", "quadrupole_coupling_size_MHz": 6.95, "highest_NQR_line_MHz": 1.16}, "Nb6": {"Vzz_1e21_V_per_m2": -5.79, "asymmetry": 0.0, "Vzz_axis": "along c", "isotope": "93Nb", "quadrupole_coupling_size_MHz": 44.8, "highest_NQR_line_MHz": 7.47}, "Nb7": {"Vzz_1e21_V_per_m2": -3.79, "asymmetry": 0.0, "Vzz_axis": "along c", "isotope": "93Nb", "quadrupole_coupling_size_MHz": 29.3, "highest_NQR_line_MHz": 4.88}, "Nb8": {"Vzz_1e21_V_per_m2": -4.17, "asymmetry": 0.0, "Vzz_axis": "along c", "isotope": "93Nb", "quadrupole_coupling_size_MHz": 32.3, "highest_NQR_line_MHz": 5.38}, "S1": {"Vzz_1e21_V_per_m2": 1.75, "asymmetry": 0.27, "isotope": "33S", "quadrupole_coupling_size_MHz": 2.93, "highest_NQR_line_MHz": 1.48}, "S2": {"Vzz_1e21_V_per_m2": -2.98, "asymmetry": 0.38, "isotope": "33S", "quadrupole_coupling_size_MHz": 4.99, "highest_NQR_line_MHz": 2.55}, "S3": {"Vzz_1e21_V_per_m2": 2.01, "asymmetry": 0.1, "isotope": "33S", "quadrupole_coupling_size_MHz": 3.37, "highest_NQR_line_MHz": 1.69}, "S4": {"Vzz_1e21_V_per_m2": 2.02, "asymmetry": 0.23, "isotope": "33S", "quadrupole_coupling_size_MHz": 3.39, "highest_NQR_line_MHz": 1.71}}}, "ground_state": {"method": "r²SCAN+rVV10", "program": "our DFT code", "energy_above_hull_meV_per_atom": 12, "magnetic_order": "ferrimagnetic", "kind_of_order_is_decided_in_this_method": false}, "notes_on_the_results": {"notes": ["At Nb3, a coarser mesh of k-points changes the gradient by 5%.", "At Nb5, a coarser mesh of k-points changes the gradient by 8%.", "At Nb8, a coarser mesh of k-points changes the gradient by 5%.", "By Löwdin's projections, Nb3's d orbitals hold 4.14 electrons, and dxy + dx²−y² − (dxz + dyz)/2 − dz² is +0.04, with z along the axis of Vzz; Nb6's d orbitals hold 4.13 electrons, and dxy + dx²−y² − (dxz + dyz)/2 − dz² is −0.05, with z along the axis of Vzz; Nb8's d orbitals hold 4.15 electrons, and dxy + dx²−y² − (dxz + dyz)/2 − dz² is +0.04, with z along the axis of Vzz. These counts move charge from anions to cations, so they compare only between sites with like neighbours, and to about 0.03 electron. A positive imbalance makes Vzz more positive, but uneven p orbitals, which aren't counted, often outweigh it.", "At S1, S2, S3 and S4, a coarser mesh of k-points may change the gradient by up to a quarter, or by 0.04 × 10²¹ V/m² where it is small.", "The remaining notes are on the crystal's structure and ground state.", "An estimate puts this formula's other structure higher. It rests on a stored DFT result in ABINIT's r²SCAN, shifted by a fit to the scale of our DFT code's r²SCAN+rVV10. Only the shift depends on a structure that a learned potential relaxed.", "The magnetic order is undecided, since the lowest states are too close to rank with confidence."]}, "run_times": {"this_property": ["Our DFT code, r²SCAN+rVV10 single point with electric field gradients, 2 runs (39 atoms, spin-polarised): 2.1 min (98 k-points) and 2.7 min (150 k-points) on 16 vCPUs (AMD EPYC).", "Our DFT code, r²SCAN+rVV10 single point (39 atoms, 162 k-points, spin-polarised): 4.3 min on 16 vCPUs (AMD EPYC).", "Together these used 2.4 vCPU-hours."]}}